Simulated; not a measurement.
{"formula": "TiFeCo2Ir2Ga2", "space_group": "P-4m2", "property": "magnetic ground state among collinear orders", "method": {"name": "r²SCAN", "program": "dft", "known_error": "On metals of V to Ni other than oxides and halides in our tests, it told rightly whether a magnet has a net moment or is an antiferromagnet in 82 of 96, made strong magnets' net moments 14% too large on average, and gave moments to 13 of 22 that have no magnetic order. Its competing phases and elements may have used any of our builds. Put on one zero, their energies agreed within 0.13 meV per atom in nine of ten, but about one magnetic run in fifty ended in another state."}, "notes": ["The moments are spins alone, and a site's is that within a sphere whose radius is about 0.4 of its atom's shortest bond.", "The values with spin–orbit coupling rest on a further run, with no atom moved and the spins started along c. All the others leave it out.", "The polarisation is averaged over about 0.1 eV.", "r²SCAN puts the magnetic metals Cr, Fe and Co too low in energy beside many of their compounds, so one that has been made can seem unstable, most of all where that element is among its competing phases.", "r²SCAN can give a metal moments that are too large, or that the real one lacks, and can choose the wrong order."], "caution": "Some of these results are doubtful; see the notes after them.", "values": {"magnetic_order": "ferromagnetic", "kind_of_order_is_decided_in_this_method": true, "net_moment_μB_per_formula_unit": 6.0, "magnetisation_T": 0.66, "site_moments_μB": {"Ti": -0.19, "Fe": 3.17, "Co": 1.54, "Ir": 0.22}, "spin_polarisation_at_fermi_level_percent": 100, "whole_band_gap_of_the_insulating_spin_eV": 0.64, "with_spin_orbit": {"sizes_of_spin_moments_μB": {"Ti": 0.18, "Fe": 3.16, "Co": 1.54, "Ir": 0.21}, "net_spin_moment_μB_per_formula_unit": 6.0}, "without_it_on_the_same_k_points": {"sizes_of_spin_moments_μB": {"Ti": 0.18, "Fe": 3.17, "Co": 1.54, "Ir": 0.21}, "net_spin_moment_μB_per_formula_unit": 6.0}, "list_of_orders": [{"order": "parallel spins", "energy_meV_per_magnetic_atom": 0}, {"order": "spins opposed in none of the Co–Fe pairs at 2.54 Å, all of the Co–Co pairs at 4.30 Å and none of the Co–Fe pairs at 4.92 Å", "energy_meV_per_magnetic_atom": 24}, {"order": "spins opposed in 1/4 of the Co–Fe pairs at 2.54 Å, half of the Co–Co pairs at 4.30 Å and half of the Co–Fe pairs at 4.92 Å", "energy_meV_per_magnetic_atom": 136}, {"order": "spins opposed in all of the Co–Fe pairs at 2.54 Å, all of the Co–Co pairs at 4.30 Å and all of the Co–Fe pairs at 4.92 Å", "energy_meV_per_magnetic_atom": 300}]}, "structure": {"cell": {"a": 4.215, "c": 5.927}, "sites": [["Ti", "1a", 0, 0, 0], ["Fe", "1c", 0.5, 0.5, 0.5], ["Co", "2g", 0, 0.5, 0.2618], ["Ir", "2g", 0, 0.5, 0.7491], ["Ga", "1b", 0.5, 0.5, 0], ["Ga", "1d", 0, 0, 0.5]], "relaxed_in": "r²SCAN", "starting_structure": "a calculated one from the Open Quantum Materials Database"}, "ground_state": {"method": "r²SCAN", "program": "dft", "energy_above_hull_meV_per_atom": 25}, "notes_on_the_results": {"notes": ["By their coarse meshes of k-points, the list's energies can be several meV off.", "This is the lowest state found from 11 collinear starts. The list's distances and energies, per Fe or Co atom, are from rougher runs with fewer k-points, on the structure relaxed from parallel spins. With the two compared states relaxed and with the full k-points, the best other state lies 22 meV per Fe or Co atom higher. The list leaves out further states, from +141 up.", "It is a half-metal, with its gap in the minority spin."]}}